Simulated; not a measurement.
{"formula": "LaAu2ZnGa2", "space_group": "P-3m1", "property": "Mössbauer parameters", "of": {"nucleus": "197Au"}, "method": {"name": "r²SCAN", "program": "dft", "known_error": "Those of linear gold(I) were 11 to 38% too small, and those of square-planar gold(III) up to 1.9 mm/s off, most of all where the measured one is near zero."}, "notes": ["Spin–orbit coupling is left out, which can move the gradients at and beside Au. In our tests it moved some heavy elements' by next to nothing, and Bi's in Bi₂Se₃ by over half.", "The line was fitted to shifts from −1.47 to +2.45 mm/s, so one outside that range may be further off."], "values": {"sites": {"Au": {"isomer_shift_mm_per_s": null, "quadrupole_splitting_mm_per_s": 0.77, "Vzz_1e21_V_per_m2": 7.21, "asymmetry": 0, "Vzz_axis": "along c (towards a neighbouring Ga)"}}}, "structure": {"cell": {"a": 4.396, "c": 7.18}, "sites": [["La", "1a", 0, 0, 0], ["Au", "2d", "1/3", "2/3", 0.3273], ["Zn", "1b", 0, 0, 0.5], ["Ga", "2d", "1/3", "2/3", 0.7229]], "relaxed_in": "r²SCAN", "starting_structure": "a calculated one from the Alexandria database"}, "ground_state": {"method": "r²SCAN", "program": "dft", "energy_above_hull_meV_per_atom": 92, "magnetic_order": "none"}, "notes_on_the_results": {"notes": ["The parameters are for atoms at rest. Velocities are for the γ ray of 77.3 keV. The splitting has the sign of eQVzz, for the ground level's tabulated quadrupole moment Q of +547 mb (Stone, IAEA, INDC(NDS)-0833, 2021).", "At Au the isomer shift comes out as +4.05 mm/s.", "By Löwdin's projections in the DFT code, Au's d orbitals hold 9.60 electrons, and dxy + dx²−y² − (dxz + dyz)/2 − dz² is −0.04, with z along the axis of Vzz. These counts move charge from anions to cations, so they compare only between sites with like neighbours, and to about 0.03 electron. A positive imbalance makes Vzz more positive, but uneven p orbitals, which aren't counted, often outweigh it.", "The isomer shift is against a source in Pt, from the density at the nucleus by a straight line that is fitted to the measured shifts of 12 sites. It misses those by nearly a fifth of their range, so the shift isn't given as a value."]}, "run_times": {"this_property": ["r²SCAN single point with electric field gradients (6 atoms, 3,600 k-points): 48 s on 4 vCPUs (Intel Xeon).", "r²SCAN single point with electric field gradients on a coarser k-mesh as a check (6 atoms, 1,944 k-points): 22 s on 4 vCPUs (Intel Xeon).", "r²SCAN single point (6 atoms, 847 k-points): 14 s on 4 vCPUs (AMD EPYC).", "Together these used 5.6 vCPU-minutes."]}}